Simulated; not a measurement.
{"stack_from_the_bottom_up": "IrAl(110) | about 10 Å of melt-quenched TaN | IrAl(110)", "subject": "The electrical resistance and the adhesion of a thin melt-quenched film between two conductors, as at the floor of a via in a chip's wiring.", "series": ["Conductors on both sides of about 10 Å of melt-quenched TaN (what changes is the conductor)", "Liners between two crystals of IrAl(110) (what changes is the liner, which is one sheet, a film of about 1 nm, or a few such films)"], "method": {"structure": "Plane-wave PAW r²SCAN in our DFT code, at 0 K, with a smooth cutoff centred on 570 eV and no spin–orbit coupling. The slab has 184 atoms and 76 Å², with vacuum beyond it and a dipole correction. Its crystals share one plane lattice, at which each bulk was relaxed along the normal. Each lead's outer planes keep that bulk's spacing, and the upper ones move as one block. The rest was relaxed with 12 k-points in the plane and 0.2 eV of Gaussian smearing, without spin.", "search": "The film's atoms were placed at random and heated to 5250 K between frozen leads, at a chosen density, on the learned potential PET-MAD-XS. It was cooled at once or within up to 7 ps (with every mass set to 40 u), and then briefly warmed to 700 K with the leads and its thickness free. Of 45 such quenches, PET-MAD picked the lowest that kept both leads whole and were nowhere much ordered, or else the least ordered. r²SCAN relaxed 3, which can order one further, and its lowest is given. So they're small samples of a very fast quench, chosen against order, and neither the film's lowest form nor a deposited film.", "resistance": "Landauer transmission at zero bias between two semi-infinite perfect crystals, from plane-wave PAW DFT in our DFT code, in r²SCAN, PBEsol, LAK (the meta-GGA of Lebeda, Aschebrock and Kümmel) and PBEsol+SOC (with spin–orbit coupling), all on one structure. The junction's potential comes from a slab of 304 atoms, with about 15 Å or more of each crystal, k-points that span 38 Å or more, a Gaussian smearing of 0.1 eV and no search for lower electronic states. Each crystal's potential comes from a bulk run of its own. The plane waves fade out smoothly around 570 eV in r²SCAN, 480 eV in PBEsol, 570 eV in LAK and 480 eV in PBEsol+SOC. The conductance per area, G, is averaged over the electrons' energies at 300 K, with the atoms at rest, and is summed over 74 inequivalent k-points in r²SCAN, on a fixed mesh of 12×12. With G₁ and G₂ the perfect crystals' ballistic conductances, the specific resistance is 1/G − (1/G₁ + 1/G₂)/2, a formula that takes the arriving electrons' directions to be randomised. 1 fΩ m² is 10⁻¹⁵ Ω m².", "adhesion": "The stack is parted at the weakest rigid cut that was found, which may run through the film, along one of its faces or just inside a lead. The rigid work of separation leaves each half's atoms as they were. The potentials ranked 68 partings, and r²SCAN their best 3. The relaxed work is the same cut's, and is lowered by any energy that the quenched film frees by rearranging, so that cut or another may relax to much less. The whole film is also parted rigidly from each lead, which strips off any of its light atoms that have bonded to that lead, and can leave one with no neighbour. Each half keeps the stack's plane lattice, and for the relaxed work was shaken and relaxed by r²SCAN, with no search for reconstructions. The energies are single points with 22 k-points and 0.15 eV of smearing, extrapolated to none, each with a search for lower electronic states, which tries other magnetic orders in r²SCAN only. PBEsol and RPBE use r²SCAN's structures, scaled evenly to their own mean volume of the two leads."}, "checks_and_errors": {"resistance": "This method missed its lab check. On sharp joins of 27 pairs of elemental metals, the main method differed from the resistances measured in cold, mostly sputtered multilayers by a factor of 1.8 on average, with 16 too high, and several off by over threefold. A magnet counted by a quarter of the sum of its two spins' resistances. Without the 4 pairs that mix most in those samples the mean factor was 1.6. Where two pairs' measurements differ by over 75%, it ordered them rightly 83% of the time. Through a layer of h-BN it was many orders of magnitude under the one measurement, whose transferred sheet may not have been in clean contact. We found no usable measurement for a conducting liner, a residue or a compound's join. As a second code, SIESTA with TBtrans repeated 88 of our smaller junctions in PBEsol, on the same structures and by the same formula. Of those, 53 had a liner or residue, and 81 were drawn at random. It gave no result on 2 more. It hadn't finished 2 more. Our DFT code's whole resistance differed from SIESTA's by a median 1.9%, and by at most 17%.", "adhesion": "Works of adhesion missed our lab check, on 12 similar pairs, nearly all with Cu. Clean cells at 0 K differed from the measurements, most of which were made hot, by 99% of their size on average (10 too high).", "our_tests_of_these_stacks": "In 12 stacks without a quenched film, longer leads with refined k-points moved the resistance by under 4%, but by 9% through graphene, and in eight denser k-points moved the work by under 1%. The other samples show how much the arrangement matters. No wider repeat or slower quench was tried.", "limits": "Each sample is one small periodic patch, whose atoms are at rest. Semilocal functionals can make an oxide or a nitride conduct too well."}, "layers_in_r²SCAN": {"lower IrAl": {"crystal": "CsCl type", "surface_cells": 6, "principal_strains_in_the_plane_percent": [0.0, 0.0], "strain_along_the_normal_percent": 0.0}, "TaN": {"atoms": {"Ta": 32, "N": 32}, "atoms_per_nm2": 84.2, "range_of_their_heights_A": 9.86}, "upper IrAl": {"crystal": "CsCl type", "surface_cells": 6, "principal_strains_in_the_plane_percent": [0.0, 0.0], "strain_along_the_normal_percent": 0.0, "least_angle_between_its_closest_rows_and_those_of_the_crystal_below_deg": 0}}, "resistance": {"by_method": {"r²SCAN": {"specific_resistance_fOhm_m2": 16.8, "conductance_per_fOhm_m2": 0.04986, "perfect_crystal's_ballistic_conductance_per_fOhm_m2": 0.309, "percent_of_channels_reflected": 83.9, "change_in_the_resistance_on_every_other_k_point_percent": 0.0}, "PBEsol": {"specific_resistance_fOhm_m2": 15.1, "conductance_per_fOhm_m2": 0.05491, "perfect_crystal's_ballistic_conductance_per_fOhm_m2": 0.324, "percent_of_channels_reflected": 83.1, "change_in_the_resistance_on_every_other_k_point_percent": 1.9}, "LAK": {"specific_resistance_fOhm_m2": 20.8, "conductance_per_fOhm_m2": 0.041, "perfect_crystal's_ballistic_conductance_per_fOhm_m2": 0.282, "percent_of_channels_reflected": 85.4, "program's_estimate_of_the_k_sum's_error_in_the_conductance_percent": 1.0}, "PBEsol+SOC": {"specific_resistance_fOhm_m2": 16.5, "conductance_per_fOhm_m2": 0.05042, "perfect_crystal's_ballistic_conductance_per_fOhm_m2": 0.304, "percent_of_channels_reflected": 83.4, "change_in_the_resistance_on_every_other_k_point_percent": 0.5}}, "range_across_methods_as_percent_of_their_mean": 33.0, "what_it_adds_to_a_via_of_10_by_10_nm_in_r²SCAN_ohm": 168}, "adhesion": {"the weakest cut": {"rigid_work_of_separation_J_m2": {"r²SCAN": 4.24, "PBEsol": 4.36, "RPBE": 3.51}, "relaxed_work_of_separation_J_m2": {"r²SCAN": 3.72, "PBEsol": 3.84, "RPBE": 3.06}, "where": "The cut leaves the film whole, and tears 6 Al + 6 Ir from the upper lead.", "work_functions_of_the_relaxed_faces_in_r²SCAN_eV": {"lower half": 4.53, "upper half": 5.13}}, "lower IrAl | TaN": {"rigid_work_of_parting_the_whole_film_from_that_lead_J_m2": {"r²SCAN": 5.0, "PBEsol": 5.11, "RPBE": 4.25}}, "TaN | upper IrAl": {"rigid_work_of_parting_the_whole_film_from_that_lead_J_m2": {"r²SCAN": 4.67, "PBEsol": 4.84, "RPBE": 3.95}}}, "other_samples": [{"r²SCAN_energy_over_the_given_form_J_m2": 0.594, "r²SCAN_specific_resistance_fOhm_m2": 11.1, "r²SCAN_rigid_work_of_separation_J_m2": 3.48, "r²SCAN_relaxed_work_of_separation_J_m2": 2.78, "notes": ["The film is disordered, apart from any layering.", "The cut parts the whole film cleanly from the upper lead.", "As the halves relaxed, none of the film's 64 atoms moved by over 0.5 Å, and the furthest went 0.5 Å."]}, {"r²SCAN_energy_over_the_given_form_J_m2": 0.724, "r²SCAN_specific_resistance_fOhm_m2": 27.2, "r²SCAN_rigid_work_of_separation_J_m2": 3.84, "r²SCAN_relaxed_work_of_separation_J_m2": 1.58, "notes": ["The film is disordered, apart from any layering.", "The cut leaves 9 N + 9 Ta of the film below it and 23 N + 23 Ta above.", "As the halves relaxed, 25 of the film's 64 atoms moved by over 0.5 Å, and the furthest went 1.7 Å."]}], "with_copper_for_comparison": {"Cu(111) | about 10 Å of melt-quenched TaN | Cu(111)": {"specific_resistance_fOhm_m2": {"r²SCAN": 3.24, "PBEsol": 3.06, "LAK": 3.36}, "rigid_work_of_separation_J_m2": {"r²SCAN": 2.69, "PBEsol": 2.88, "RPBE": 2.06}, "notes": ["The cut parts the whole film cleanly from the upper lead."]}}, "bonds_and_charges_in_r²SCAN": {"TaN": {"its_atoms": {"N": {"atoms": 32}, "Ta": {"atoms": 32}}, "their_neighbours": {"N-N": {"shortest_A": 2.33}, "N-Al": {"shortest_A": 1.86, "within_2.3_A": {"for_each_atom": 0.1, "mean_A": 1.93}}, "N-Ta": {"shortest_A": 1.93, "within_2.59_A": {"for_each_atom": 4.4, "mean_A": 2.14}}, "N-Ir": {"shortest_A": 2.19, "within_2.54_A": {"for_each_atom": 0.1, "mean_A": 2.2}}, "Ta-N": {"shortest_A": 1.93, "within_2.59_A": {"for_each_atom": 4.4, "mean_A": 2.14}}, "Ta-Al": {"shortest_A": 2.63, "within_3.19_A": {"for_each_atom": 0.7, "mean_A": 2.82}}, "Ta-Ta": {"shortest_A": 2.72, "within_3.48_A": {"for_each_atom": 7.2, "mean_A": 3.11}}, "Ta-Ir": {"shortest_A": 2.71, "within_3.43_A": {"for_each_atom": 1.1, "mean_A": 2.93}}}, "the_leads'_atoms_that_it_touches_beyond_that_range": {"Al": {"atoms": 12}, "Ir": {"atoms": 12}}}, "the leads' deeper relaxed planes": {"lower IrAl": {"Al": {"atoms": 12}, "Ir": {"atoms": 12}}, "upper IrAl": {"Ir": {"atoms": 12}, "Al": {"atoms": 12}}}}, "notes": ["The film is disordered, apart from any layering: in its most ordered slice of 16 heavy atoms, the strongest Bragg peak off the normal has 0.79 of a lattice's amplitude, against 0.69 for random places.", "Of its 32 N atoms, the lower lead bonds to 1 and the upper to 1.", "As the halves relaxed, none of the film's 64 atoms moved by over 0.5 Å, and the furthest went 0.2 Å."], "structure": {"about": "The relaxed slab. Its first 24 atoms and its next 24 are perfect crystal, which the lower and the upper lead continue.", "cell_A": [[8.9808, 0.0, 0.0], [2.9936, 8.4672, 0.0], [0.0, 0.0, 43.0]], "atoms_A": [["Al", 4.49, 2.117, 8.617], ["Al", 4.49, 6.35, 8.617], ["Al", 1.497, 2.117, 8.617], ["Al", 10.478, 6.35, 8.617], ["Al", 7.484, 2.117, 8.617], ["Al", 7.484, 6.35, 8.617], ["Ir", 2.994, 0.0, 8.617], ["Ir", 2.994, 4.234, 8.617], ["Ir", 0.0, 0.0, 8.617], ["Ir", 8.981, 4.234, 8.617], ["Ir", 5.987, 0.0, 8.617], ["Ir", 5.987, 4.234, 8.617], ["Al", 4.49, 0.0, 6.5], ["Al", 4.49, 4.234, 6.5], ["Al", 1.497, 0.0, 6.5], ["Al", 1.497, 4.234, 6.5], ["Al", 7.484, 0.0, 6.5], ["Al", 7.484, 4.234, 6.5], ["Ir", 5.987, 6.35, 6.5], ["Ir", 2.994, 2.117, 6.5], ["Ir", 2.994, 6.35, 6.5], ["Ir", 8.981, 2.117, 6.5], ["Ir", 8.981, 6.35, 6.5], ["Ir", 5.987, 2.117, 6.5], ["Ir", 7.306, 2.443, 33.925], ["Ir", 7.306, 6.677, 33.925], ["Ir", 4.313, 2.443, 33.925], ["Ir", 4.313, 6.677, 33.925], ["Ir", 1.319, 2.443, 33.925], ["Ir", 10.3, 6.677, 33.925], ["Al", 8.803, 4.56, 33.925], ["Al", 5.809, 0.326, 33.925], ["Al", 5.809, 4.56, 33.925], ["Al", 2.816, 0.326, 33.925], ["Al", 2.816, 4.56, 33.925], ["Al", 8.803, 0.326, 33.925], ["Ir", 7.306, 4.56, 36.041], ["Ir", 4.313, 0.326, 36.041], ["Ir", 4.313, 4.56, 36.041], ["Ir", 1.319, 0.326, 36.041], ["Ir", 10.3, 4.56, 36.041], ["Ir", 7.306, 0.326, 36.041], ["Al", 8.803, 6.677, 36.041], ["Al", 5.809, 2.443, 36.041], ["Al", 5.809, 6.677, 36.041], ["Al", 2.816, 2.443, 36.041], ["Al", 2.816, 6.677, 36.041], ["Al", 8.803, 2.443, 36.041], ["Al", 4.502, 8.447, 15.07], ["Al", 1.507, 4.23, 14.958], ["Al", 7.471, 0.017, 15.097], ["Al", 7.468, 4.202, 14.964], ["Al", 4.506, 0.02, 14.88], ["Al", 4.479, 4.237, 14.857], ["Ir", 2.957, 6.42, 15.006], ["Ir", 9.017, 2.052, 15.044], ["Ir", 8.902, 6.334, 15.0], ["Ir", 6.013, 2.089, 15.012], ["Ir", 5.952, 6.363, 14.905], ["Ir", 3.024, 2.05, 15.008], ["Al", 4.469, 6.36, 12.852], ["Al", 1.496, 2.099, 12.883], ["Al", 10.472, 6.362, 12.882], ["Al", 7.501, 2.103, 12.887], ["Al", 7.477, 6.35, 12.835], ["Al", 4.498, 2.108, 12.86], ["Ir", 2.982, 4.232, 12.829], ["Ir", -0.004, 0.002, 12.833], ["Ir", 8.993, 4.233, 12.859], ["Ir", 8.993, 8.459, 12.836], ["Ir", 6.001, 4.218, 12.804], ["Ir", 2.983, 0.002, 12.802], ["Al", 4.491, 4.229, 10.707], ["Al", 1.488, 0.002, 10.715], ["Al", 1.493, 4.232, 10.709], ["Al", 7.492, 0.0, 10.719], ["Al", 7.489, 4.231, 10.708], ["Al", 4.492, 0.0, 10.717], ["Ir", 2.991, 2.122, 10.733], ["Ir", 2.989, 6.344, 10.732], ["Ir", 8.981, 2.128, 10.743], ["Ir", 8.983, 6.345, 10.737], ["Ir", 5.993, 2.11, 10.734], ["Ir", 5.983, 6.347, 10.725], ["Ir", 10.296, 4.56, 27.387], ["Ir", 7.305, 0.35, 27.508], ["Ir", 7.361, 4.64, 27.46], ["Ir", 4.48, 0.269, 27.523], ["Ir", 4.274, 4.628, 27.467], ["Ir", 1.153, 0.254, 27.531], ["Al", 2.695, 6.66, 27.691], ["Al", 8.807, 2.447, 27.497], ["Al", 8.924, 6.675, 27.663], ["Al", 5.806, 2.539, 27.592], ["Al", 5.809, 6.528, 27.835], ["Al", 2.823, 2.446, 27.561], ["Ir", 10.298, 6.663, 29.77], ["Ir", 7.317, 2.446, 29.678], ["Ir", 7.33, 6.681, 29.75], ["Ir", 4.303, 2.446, 29.679], ["Ir", 4.289, 6.677, 29.765], ["Ir", 1.319, 2.458, 29.671], ["Al", 8.795, 0.346, 29.677], ["Al", 8.809, 4.547, 29.631], ["Al", 5.828, 0.346, 29.677], ["Al", 5.81, 4.533, 29.662], ["Al", 2.805, 0.336, 29.641], ["Al", 2.81, 4.544, 29.633], ["Ir", 7.307, 0.334, 31.807], ["Ir", 7.308, 4.554, 31.795], ["Ir", 4.311, 0.336, 31.798], ["Ir", 4.313, 4.551, 31.799], ["Ir", 1.319, 0.338, 31.798], ["Ir", 10.298, 4.55, 31.801], ["Al", 8.805, 2.448, 31.822], ["Al", 8.801, 6.674, 31.865], ["Al", 5.811, 2.445, 31.821], ["Al", 5.81, 6.676, 31.844], ["Al", 2.813, 2.447, 31.816], ["Al", 2.816, 6.672, 31.867], ["N", 4.43, 8.285, 23.865], ["Ta", 7.446, 6.636, 25.415], ["Ta", 3.099, 5.145, 19.846], ["Ta", 7.373, 1.787, 22.632], ["Ta", 10.437, 5.088, 22.519], ["Ta", 3.5, 8.057, 20.282], ["Ta", 2.867, 0.927, 25.188], ["N", 7.133, 3.148, 21.218], ["Ta", 7.549, 4.895, 22.262], ["N", 5.923, 1.988, 18.725], ["N", 9.14, 1.678, 18.6], ["N", 6.761, 6.844, 22.199], ["N", 11.067, 6.657, 21.084], ["N", 5.98, 6.724, 18.237], ["N", 5.776, 5.974, 24.59], ["N", 3.012, 4.29, 17.827], ["Ta", 4.262, 1.315, 19.887], ["Ta", 8.502, 7.807, 22.684], ["Ta", 6.216, 8.451, 17.312], ["N", 1.311, 2.253, 24.723], ["N", 8.781, 5.798, 23.888], ["N", 2.427, 3.323, 22.793], ["Ta", 6.115, 0.041, 18.032], ["Ta", 7.519, 2.715, 17.359], ["N", 10.292, 4.312, 20.524], ["Ta", 5.809, 3.951, 24.992], ["Ta", 6.022, 3.886, 19.674], ["N", 2.96, 5.757, 24.008], ["N", 10.162, 8.417, 23.87], ["N", 5.492, 4.392, 22.897], ["N", 2.413, 0.466, 20.934], ["Ta", 1.563, 2.768, 17.336], ["N", 8.792, 1.178, 21.363], ["N", 3.069, 1.761, 18.321], ["N", 7.274, 2.391, 24.683], ["Ta", 11.932, 8.449, 17.472], ["Ta", 8.792, 3.847, 24.931], ["N", 4.602, 6.267, 20.769], ["N", 4.316, 2.446, 24.654], ["Ta", 7.567, 5.646, 17.343], ["Ta", 9.356, 6.227, 19.977], ["Ta", 1.402, 1.483, 22.606], ["Ta", 5.838, 0.992, 25.296], ["N", 8.405, 7.989, 20.031], ["N", 7.414, 8.326, 24.267], ["Ta", 4.536, 2.792, 17.198], ["N", 5.839, 7.762, 26.443], ["Ta", 6.368, 7.224, 20.153], ["N", 5.345, 1.24, 22.033], ["Ta", 4.54, 5.694, 17.188], ["Ta", 8.804, 3.076, 20.012], ["Ta", 4.143, 6.765, 25.495], ["N", 3.218, 6.742, 18.492], ["N", 7.538, 5.259, 20.058], ["N", 6.025, 4.227, 17.654], ["Ta", 2.684, 3.847, 25.004], ["N", 8.049, 7.594, 16.582], ["Ta", 10.344, 6.695, 25.119], ["Ta", 4.887, 6.406, 22.76], ["Ta", 10.535, 5.691, 17.324], ["Ta", 4.308, 2.922, 22.476], ["N", 4.181, 3.401, 20.503], ["Ta", 8.772, 0.888, 25.071], ["N", 9.058, 4.169, 17.922]]}, "run_times": ["r²SCAN relaxation of a bulk crystal, in our DFT code (2 atoms): 9 s on 16 vCPUs (AMD EPYC).", "r²SCAN relaxation of the bulk crystals on their common plane lattice, in our DFT code (2 atoms): 38 s on 16 vCPUs (Intel Xeon).", "melting and quenching of the film with the learned potentials PET-MAD-XS and PET-MAD (184 atoms): 1,949 s on 16 vCPUs (Intel Xeon).", "r²SCAN relaxation of the stack, in our DFT code, 3 runs (184 atoms): 2,104 to 5,252 s each on 32 vCPUs (AMD EPYC 9755, Intel Xeon).", "r²SCAN single point, in our DFT code, 18 runs (78 to 184 atoms): 52 to 261 s each on one H100.", "search for the weakest rigid cut with the learned potentials PET-MAD-XS and PET-MAD, 3 runs (184 atoms): 104 to 119 s each on 16 vCPUs (Intel Xeon).", "r²SCAN single point, in our DFT code, 9 runs (48 to 60 atoms): 504 to 5,272 s each on 16 vCPUs (AMD EPYC, Intel Xeon).", "r²SCAN single point, in our DFT code, in which at least one calculation stopped for want of memory, 6 runs: 372 to 1,397 s each on 16 vCPUs (AMD EPYC, Intel Xeon).", "r²SCAN relaxation of one of the parted halves, in our DFT code, 2 runs (124 to 136 atoms): 34 to 40 s each on one H100.", "PBEsol relaxation of a bulk crystal, in our DFT code (2 atoms): 21 s on 16 vCPUs (Intel Xeon).", "PBEsol single point, in our DFT code, 5 runs (124 to 184 atoms): 46 to 73 s each on one H100.", "RPBE relaxation of a bulk crystal, in our DFT code (2 atoms): 15 s on 16 vCPUs (AMD EPYC).", "RPBE single point, in our DFT code, 5 runs (124 to 184 atoms): 50 to 86 s each on one H100.", "r²SCAN relaxation of one of the parted halves, in our DFT code, 4 runs (48 to 106 atoms): 89 to 1,589 s each on 16 vCPUs (AMD EPYC 9R45, Intel Xeon).", "PBEsol single point, in our DFT code, 4 runs (48 to 60 atoms): 296 to 590 s each on 16 vCPUs (AMD EPYC, Intel Xeon).", "RPBE single point, in our DFT code, 4 runs (48 to 60 atoms): 454 to 1,031 s each on 16 vCPUs (Intel Xeon).", "r²SCAN transmission in our DFT code, 4 runs (304 atoms): 185 to 1,772 s each on one H100.", "PBEsol transmission in our DFT code (304 atoms): 134 s on one H100.", "LAK transmission in our DFT code, 2 runs (304 atoms): 206 to 1,582 s each on one H100.", "transmission in our DFT code, with no result as it ran out of memory: 227 s on one H100.", "PBEsol+SOC transmission in our DFT code, in which at least one calculation stopped for want of memory: 10 s on 32 vCPUs (AMD EPYC).", "PBEsol+SOC transmission in our DFT code (304 atoms): 1,322 s on one H100."]}